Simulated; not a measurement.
{"formula": "PbCuAsS3", "space_group": "Pmn2_1", "property": "orbital make-up of the electronic states", "method": {"name": "r²SCAN, with Löwdin's projections of the states", "program": "our DFT code", "known_error": "In our tests on 61 crystals, our DFT code and VASP agreed within 0.05 eV on a centre and 1 point on a share nine times in ten, but another choice of orbitals often changes a share by 10 to 60% of itself, and typically moves a centre by 0.1 eV, or by 0.3 for an early metal's d and 0.7 for a metal's p."}, "notes": ["Our DFT code projects the states on free atoms' orbitals, made orthogonal by Löwdin's method, and our own script averages over energy, so counts and shares are approximate.", "A shell's centre is the mean energy of the middle 80% of its filled states, over all its element's atoms, and its marks are the means around their 10% and 90% points. Its count includes its share of the bonds, so a formally empty shell has one too.", "Energies are from the valence-band top, and states are counted down to −12 eV, or −17 for Pb 6s, Pb 6p, As 4s, As 4p and S 3p. A shell may have gaps between its marks, so its centre is a mean and needn't be a level. Weight in a distant band can pull a mark far out, and the centre too.", "The shares of the highest filled and the lowest empty state are means over any states that are degenerate with them. Those within 0.3 eV can differ, since a flatter band nearby can outweigh that state.", "The rest of the states lies in shells that aren't named, such as most elements' outer s, or in no orbital, as between the atoms. Most metals' empty p shells aren't projected on, so their neighbours' counts and shares take in part of that weight.", "These states are calculated without spin–orbit coupling, which would split Pb 6p.", "The remaining notes are on the crystal's structure and ground state.", "r²SCAN puts Cu's and Ag's filled d levels too high, so such a compound's gap is typically 0.6 to 1.1 eV too narrow, and can close.", "With spin–orbit coupling a gap in r²SCAN is usually too narrow, so it needn't be nearer the real one than the gap without."], "caution": "The crystal's structure or ground state is in some doubt; see the notes after the results.", "structure": {"cell": {"a": 7.611, "b": 8.148, "c": 8.961}, "sites": [["Pb", "2a", 0, 0.0483, 0], ["Pb", "2a", 0, 0.4189, 0.3081], ["Cu", "4b", 0.239, 0.226, 0.7304], ["As", "2a", 0, -0.0002, 0.4668], ["As", "2a", 0, 0.5671, 0.8815], ["S", "2a", 0, 0.2472, 0.5828], ["S", "2a", 0, 0.7177, 0.0999], ["S", "4b", 0.2249, 0.0467, 0.304], ["S", "4b", 0.2279, 0.3953, 0.9372]], "relaxed_in": "r²SCAN", "starting_structure": "a measured one from the Crystallography Open Database"}, "values": {"filled_shells": {"Pb 6s": {"electrons_per_atom": 1.9, "centre_eV": -7.74, "lower_mark_eV": -10.2, "upper_mark_eV": -2.6}, "Pb 6p": {"electrons_per_atom": 1.5, "centre_eV": null, "lower_mark_eV": null, "upper_mark_eV": -1.4}, "Cu 3d": {"electrons_per_atom": 9.7, "centre_eV": -1.9, "lower_mark_eV": -3.7, "upper_mark_eV": -0.7}, "As 4s": {"electrons_per_atom": 1.8, "centre_eV": -10.99, "lower_mark_eV": -15.5, "upper_mark_eV": -3.1}, "As 4p": {"electrons_per_atom": 2.8, "centre_eV": null, "lower_mark_eV": null, "upper_mark_eV": -1.7}, "S 3p": {"electrons_per_atom": 4.6, "centre_eV": -3.55, "lower_mark_eV": -6.6, "upper_mark_eV": -0.9}}, "shares_within_0.3_eV_of_the_valence_band_top_percent": {"S 3p": 48, "Cu 3d": 47, "As 4p": 1, "Pb 6p": 1, "the rest": 3}, "shares_within_0.3_eV_of_the_conduction_band_bottom_percent": {"Pb 6p": 45, "As 4p": 17, "S 3p": 14, "Cu 3d": 3, "As 4s": 3, "Pb 6s": 1, "the rest": 17}, "shares_of_the_highest_filled_state_percent": {"S 3p": 52, "Cu 3d": 46, "the rest": 2}, "shares_of_the_lowest_empty_state_percent": {"Pb 6p": 54, "As 4p": 12, "S 3p": 8, "Cu 3d": 4, "As 4s": 3, "Pb 6s": 1, "the rest": 19}}, "ground_state": {"method": "r²SCAN", "program": "our DFT code", "energy_above_hull_meV_per_atom": 7, "magnetic_order": "none"}, "notes_on_the_results": {"notes": ["Part of Pb 6p lies far down, among the s bands, which pull its lower mark down to −13.3 eV, and can pull its centre too, which comes out at −4.58 eV, so neither is given as a value.", "Part of As 4p lies far down, among the s bands, which pull its lower mark down to −12.6 eV, and can pull its centre too, which comes out at −5.04 eV, so neither is given as a value.", "The remaining notes are on the crystal's structure and ground state.", "The ground state's band edges weren't searched for again with spin–orbit coupling, so its gap with that may be too wide."]}, "run_times": {"this_property": ["Our DFT code, r²SCAN single point with density of states (24 atoms, 36 k-points, 392-point k-mesh for the density of states): 98 s on 16 vCPUs (AMD EPYC)."]}}